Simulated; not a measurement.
{"formula": "Sr6TaO8", "space_group": "Fm-3m", "property": "vacancy", "of": {"defect": "Ta vacancy", "charge": 0}, "method": {"name": "r²SCAN supercell, relaxed in a fixed cell", "program": "dft", "known_error": "In 25 pure metals the vacancy's energy was 0.3 eV from the measured one on average and up to 1.1 eV off; no alloy or metallic compound was checked, and of magnetic compounds only two oxides, whose O vacancies were 0.3 and 0.9 eV too high."}, "notes": ["The values leave out spin–orbit coupling.", "The remaining notes are on the crystal's structure and ground state.", "Without a U, r²SCAN can turn an insulating oxide or halide with moments into a metal.", "r²SCAN can give a metal moments that are too large, or that the real one lacks, and can choose the wrong order."], "caution": "The crystal's structure or ground state is in some doubt; see the notes after the results.", "structure": {"cell": {"a": 10.187}, "sites": [["Sr", "24d", 0, 0.25, 0.25], ["Ta", "4a", 0, 0, 0], ["O", "8c", 0.25, 0.25, 0.25], ["O", "24e", 0.1972, 0, 0]], "relaxed_in": "r²SCAN", "starting_structure": "a calculated one from the Alexandria database"}, "values": {"formation_energy_with_its_atom_put_in_its_element_eV": null, "element_as": null, "change_of_net_moment_muB": null}, "ground_state": {"method": "r²SCAN", "program": "dft", "energy_above_hull_meV_per_atom": 63, "magnetic_order": "ferromagnetic", "kind_of_order_is_decided_in_this_method": false}, "notes_on_the_results": {"notes": ["Its energy isn't settled. It seems to shift the Fermi level of so small a supercell, which can make its energy far too high. In a supercell of 60 atoms that repeats every 10.2 Å, the calculation gave 2.73 eV for the vacancy, against bcc Ta (space group Im-3m). The cell's net moment changed by −2.36 μB. A lone vacancy's energy in this crystal may be very different, so nothing here counts as a value. A learned potential (PET-OMat) gave DFT its first guess.", "The remaining notes are on the crystal's structure and ground state.", "The magnetic order is undecided, since a rougher run with opposed spins, which are slight within the atomic spheres, ended near or below parallel spins and wasn't followed up.", "The ground state's Fermi level lies about 1.1 eV above a gap of about 3.3 eV, with 1 electron between them for every 15 atoms."]}, "run_times": {"this_property": ["The learned potential PET-OMat, relaxations of a supercell with a vacancy (59 atoms, 1 defect position): 43 s on 16 vCPUs (Intel Xeon).", "r²SCAN relaxation in a fixed cell, 3 runs (3×3×3 k-mesh, spin-polarised): from 30 s (59 atoms, 7 steps) to 33 s (59 atoms, 5 steps) on 16 vCPUs (AMD EPYC), summing to 93 s.", "r²SCAN single point, 3 runs (spin-polarised): from 12 s (15 atoms, 8×8×8 k-mesh) to 49 s (59 atoms, 128 k-points) on 16 vCPUs (AMD EPYC), summing to 82 s.", "r²SCAN single point (15 atoms, 108 k-points, spin-polarised): 11 s on 4 vCPUs (AMD EPYC).", "Together these used 59 vCPU-minutes.", "Its runs, timed or not, include those on the perfect crystal, but not any shared ones behind its element's energy."]}}